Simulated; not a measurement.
{"formula": "Nd3Mn4Sn4", "space_group": "Immm", "property": "magnetic moments under pressure", "method": {"name": "r²SCAN, from cells of slightly less and more volume with the shape and atoms relaxed, at 0 K", "program": "our DFT code", "known_error": "In our tests of r²SCAN on three strongly magnetic metals, the net moment's fall with pressure was within 12% of the measured one in two of them, but three times too small in YFe₂, and in 29 crystals whose d ln m/d ln V was 1 or more, another meta-GGA found no magnetic order in half, and typically differed by a factor of two in the rest; none of those tests used our PAW files with 4f in the core."}, "notes": ["r²SCAN can give V, Cr or Mn moments that are too large, or that the real metal lacks, and may then make it far too soft. In one test, on ten metals in which a third or more of the atoms were of those elements and had at least 1 μB, three bulk moduli were 24 to 43% below the measured ones, and the rest within 18%.", "The values leave out spin–orbit coupling.", "The remaining notes are on the crystal's structure and ground state.", "Nd is calculated as trivalent, with its 4f electrons held in the core, so their moment and levels are left out. Its PAW file is pslibrary's, regenerated with an added f projector that was set by agreement with VASP.", "The ground state's values with spin–orbit coupling are our DFT code's without it, plus the changes that VASP finds in r²SCAN, since our DFT code can't add it with our PAW files that hold 4f electrons in the core.", "r²SCAN can give a metal moments that are too large, or that the real one lacks, and can choose the wrong order.", "r²SCAN's large moments on Mn made several metals' volumes over 5% too large in our tests."], "structure": {"cell": {"a": 4.613, "b": 7.515, "c": 15.085}, "sites": [["Nd", "2a", 0, 0, 0], ["Nd", "4j", 0.5, 0, 0.3744], ["Mn", "8l", 0, 0.3132, 0.3261], ["Sn", "4h", 0, 0.1964, 0.5], ["Sn", "4i", 0, 0, 0.2178]], "relaxed_in": "r²SCAN", "starting_structure": "a calculated one from the Materials Project"}, "values": {"log_moment_slope_with_log_volume": 0.4, "hydrostatic_bulk_modulus_GPa": 69.7}, "ground_state": {"method": "r²SCAN", "program": "our DFT code", "energy_above_hull_meV_per_atom": 0, "magnetic_order_without_4f_moments": "antiferromagnetic"}, "notes_on_the_results": {"notes": ["With 2% less and more volume (steps of 0.02 in ln V), and the shape and atoms relaxed, in the same magnetic order, the pressure changes by +1.45 and −1.33 GPa, which is a bulk modulus of 69.7 GPa. Each 1% of volume changes a by 0.27%, b by 0.41% and c by 0.32%.", "The integral of the spin density's size, which is 1.65 μB per atom, changes by −0.80% when squeezed and by +0.78% when stretched, so d ln m/d ln V is 0.40."]}, "run_times": {"this_property": ["Our DFT code, r²SCAN relaxation in a fixed cell, 6 runs (11 atoms, 432 k-points, spin-polarised): from 52 s to 4.4 min (both of those: 4 steps) on 16 vCPUs, summing to 14 min."]}}